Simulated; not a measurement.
{"formula": "CH6N6O5", "space_group": "P-1", "property": "Bader charges", "method": {"name": "r²SCAN+rVV10, with Bader's analysis of the density", "program": "our DFT code", "known_error": "In our tests on over 100 crystals, our DFT code's and VASP's mean charges of an element differed by 0.01 e in the median, and by about 0.3 e at most, in perchlorates, where our DFT code's match a calculation with all the electrons."}, "notes": ["Sites are numbered by element in the order of the structure's list, and are given only where an element's atoms differ by 0.05 e or more.", "A Bader charge is not an oxidation state: in a salt it's usually smaller, and in an alloy it also counts how the atoms share the space.", "Our own script averages the atoms' charges, and gives any maximum of the density on a bond between two like atoms of a non-metal or metalloid to those atoms.", "The remaining notes are on the crystal's structure and ground state.", "In a crystal of molecules, the gap in r²SCAN+rVV10 was typically 35 to 45% narrower than by G₀W₀ in our tests."], "caution": "The crystal's structure or ground state is in some doubt; see the notes after the results.", "structure": {"cell": {"a": 7.109, "b": 6.997, "c": 7.79, "alpha": 63.9, "beta": 64.99, "gamma": 66.63}, "sites": [["C", "2i", 0.1077, 0.239, 0.0578], ["H", "2i", 0.0181, 0.3016, 0.8225], ["H", "2i", 0.0838, 0.2441, 0.393], ["H", "2i", 0.293, 0.0212, 0.3733], ["H", "2i", 0.2731, 0.3345, 0.7649], ["H", "2i", 0.3368, 0.2663, 0.3172], ["H", "2i", 0.3665, 0.3459, 0.0065], ["O", "2i", 0.1556, 0.6086, 0.4235], ["O", "2i", 0.224, 0.8094, 0.983], ["O", "2i", 0.318, 0.9854, 0.6654], ["O", "2i", 0.4238, 0.7363, 0.3509], ["O", "2i", 0.47, 0.4834, 0.2377], ["N", "2i", 0.0423, 0.8514, 0.783], ["N", "2i", 0.1254, 0.3193, 0.8642], ["N", "2i", 0.1978, 0.8813, 0.8153], ["N", "2i", 0.2413, 0.1903, 0.3113], ["N", "2i", 0.2637, 0.2491, 0.1072], ["N", "2i", 0.3475, 0.6112, 0.3385]], "relaxed_in": "r²SCAN+rVV10", "starting_structure": "a measured one from the Crystallography Open Database"}, "values": {"mean_charges_e": {"C": 1.74, "H": 0.52, "O": -0.56, "N": -0.35}, "charges_of_unlike_sites_e": {"O1": -0.56, "O2": -0.55, "O3": -0.52, "O4": -0.57, "O5": -0.6, "N1": -0.69, "N2": -1.29, "N3": 0.66, "N4": -0.77, "N5": -0.89, "N6": 0.9}, "mean_basin_volumes_Å3": {"C": 4.3, "H": 2.3, "O": 14.3, "N": 10.4}}, "ground_state": {"method": "r²SCAN+rVV10", "program": "our DFT code", "energy_above_hull_meV_per_atom": 491, "magnetic_order": "none"}, "notes_on_the_results": {"notes": ["The remaining notes are on the crystal's structure and ground state.", "Its volume ends 7% smaller than in the measured structure from which it began. The calculation leaves out thermal and zero-point expansion.", "Learned potentials relaxed some other structures of this formula and put them higher, and DFT didn't calculate them, so one may still be lower."]}, "run_times": {"this_property": ["Our DFT code, r²SCAN+rVV10 single point with Bader charges (36 atoms, 150 k-points): 25 s on 16 vCPUs (AMD EPYC)."]}}